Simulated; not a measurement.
{"material": "amorphous Ge₀.₆Mg₀.₄O₁.₃₇N₀.₁₅ on GaN", "family": "amorphous insulators on GaN and silicon carbide", "design": {"channel": "GaN", "host": "Ge", "guest": "Mg", "share": 0.4, "nitrogen": 0.1}, "what": "one periodic stack of amorphous Ge₀.₆Mg₀.₄O₁.₃₇N₀.₁₅ and GaN(0001), with two interfaces", "formula": "Ga120Mg20Ge30H18N128O77", "method": "Quenched from the melt with the learned potential PET-MAD, and partly relaxed in r²SCAN with the channel's inner planes held. The barriers use this stack's line-up, HSE06 edges for the channel, and dielectric-dependent PBE0 edges for the vibrating glass. The channel is two mirrored halves, whose backs are capped with hydrogen and face each other across a gap.", "check_against_measurements": {"summary": "Barriers for holes were compared with 18 photoemission values from three groups, mostly of simple oxides on GaN. A change of insulator within one group's values was 0.63 eV off, against 1.03 eV for predicting no change, but among the metal oxides alone it was hardly better than predicting no change. Barriers for electrons failed the same check (1.6 eV off, no better than no change), and oxynitrides, the interface's own dipole and the other properties are unchecked.", "properties": {"barrier for holes": {"bar": "missed, with an error in a change of 0.63 eV, where 0.5 was allowed and predicting no change gives 1.03", "least_change_taken_as_resolved": "0.65 eV"}}, "failed": {"barrier for electrons": "an error in a change of 1.63 eV, against a bar of 0.50 and 1.60 for predicting no change"}}, "known_limit": "Against 12 measured cases on GaN and SiC, ten of this method's conduction edges were within about 0.8 eV, as often high as low. MgO's was about 3 eV too low, and that of an oxide of Al and Ti 1.5 eV too high. So a change in the barrier for electrons between insulators was no better than predicting none.", "caveats": ["By our own rule, a cell is partly crystallised if its cations' strongest Bragg peak is over half a perfect crystal's. Glassy ones have 0.15 to 0.4 of it, and some lie between.", "The hybrid's gaps of these glasses can miss those of real films by about 2 eV either way. Silica's is 9.9 eV against a measured 8.9 (Afanas'ev and Stesmans, 2000), and MgO's barriers on GaN are 2.3 eV for holes and 0.1 for electrons, against a measured 1.2 and 2.8 (Supardan and colleagues, 2019)."], "quench_ps": 14.7, "partly_crystallised": false, "strongest_bragg_peak_of_the_cations": 0.254, "barriers_ev": {"electrons": 0.723, "holes": 1.619}, "r2scan_gap_at_one_k_point_ev": 2.176, "largest_force_left_ev_angstrom": 0.029, "structure_from_learned_potential": {"lattice_angstrom": [[9.567, 5.524, 0.0], [-9.567, 5.524, 0.0], [0.0, 0.0, 46.022]], "sites_fractional": [["Ga", 0.9968, 0.5006, 0.608], ["Ga", 0.1667, 0.8388, 0.6077], ["Ga", 0.0037, 0.9996, 0.6094], ["Ga", 0.1622, 0.336, 0.6115], ["Ga", 0.3377, 0.6677, 0.6097], ["Ga", 0.3373, 0.1733, 0.6089], ["Ga", 0.5002, 0.5066, 0.6115], ["Ga", 0.6652, 0.8352, 0.6091], ["Ga", 0.4922, 0.9996, 0.6094], ["Ga", 0.6686, 0.3337, 0.6103], ["Ga", 0.8323, 0.6703, 0.608], ["Ga", 0.8258, 0.1593, 0.6105], ["N", 0.168, 0.6684, 0.5967], ["N", 0.3329, 0.006, 0.5941], ["N", 0.1682, 0.1722, 0.5961], ["N", 0.3307, 0.498, 0.5959], ["N", 0.4986, 0.8357, 0.595], ["N", 0.5053, 0.3412, 0.5971], ["N", 0.6636, 0.6685, 0.5956], ["N", 0.8352, 0.9984, 0.596], ["N", 0.6637, 0.1656, 0.596], ["N", 0.8309, 0.5012, 0.5955], ["N", 0.9998, 0.8343, 0.5943], ["N", 0.9933, 0.3296, 0.5965], ["Ga", 0.1676, 0.6671, 0.5535], ["Ga", 0.3339, 0.0013, 0.5526], ["Ga", 0.167, 0.1678, 0.5537], ["Ga", 0.3329, 0.4992, 0.5537], ["Ga", 0.4997, 0.8337, 0.5531], ["Ga", 0.501, 0.3349, 0.5539], ["Ga", 0.6655, 0.6666, 0.5533], ["Ga", 0.8337, 0.9997, 0.5535], ["Ga", 0.6664, 0.1664, 0.5536], ["Ga", 0.8326, 0.4998, 0.5531], ["Ga", 0.0001, 0.8339, 0.5525], ["Ga", 0.9994, 0.332, 0.5537], ["N", 0.0, 0.5, 0.5393], ["N", 0.1667, 0.8333, 0.5393], ["N", 0.0, 0.0, 0.5393], ["N", 0.1667, 0.3333, 0.5393], ["N", 0.3333, 0.6667, 0.5393], ["N", 0.3333, 0.1667, 0.5393], ["N", 0.5, 0.5, 0.5393], ["N", 0.6667, 0.8333, 0.5393], ["N", 0.5, 0.0, 0.5393], ["N", 0.6667, 0.3333, 0.5393], ["N", 0.8333, 0.6667, 0.5393], ["N", 0.8333, 0.1667, 0.5393], ["Ga", 0.0, 0.5, 0.4968], ["Ga", 0.1667, 0.8333, 0.4968], ["Ga", 0.0, 0.0, 0.4968], ["Ga", 0.1667, 0.3333, 0.4968], ["Ga", 0.3333, 0.6667, 0.4968], ["Ga", 0.3333, 0.1667, 0.4968], ["Ga", 0.5, 0.5, 0.4968], ["Ga", 0.6667, 0.8333, 0.4968], ["Ga", 0.5, 0.0, 0.4968], ["Ga", 0.6667, 0.3333, 0.4968], ["Ga", 0.8333, 0.6667, 0.4968], ["Ga", 0.8333, 0.1667, 0.4968], ["N", 0.1667, 0.6667, 0.4829], ["N", 0.3333, 1.0, 0.4829], ["N", 0.1667, 0.1667, 0.4829], ["N", 0.3333, 0.5, 0.4829], ["N", 0.5, 0.8333, 0.4829], ["N", 0.5, 0.3333, 0.4829], ["N", 0.6667, 0.6667, 0.4829], ["N", 0.8333, 1.0, 0.4829], ["N", 0.6667, 0.1667, 0.4829], ["N", 0.8333, 0.5, 0.4829], ["N", 0.0, 0.8333, 0.4829], ["N", 1.0, 0.3333, 0.4829], ["Ga", 0.1667, 0.6667, 0.4404], ["Ga", 0.3333, 1.0, 0.4404], ["Ga", 0.1667, 0.1667, 0.4404], ["Ga", 0.3333, 0.5, 0.4404], ["Ga", 0.5, 0.8333, 0.4404], ["Ga", 0.5, 0.3333, 0.4404], ["Ga", 0.6667, 0.6667, 0.4404], ["Ga", 0.8333, 1.0, 0.4404], ["Ga", 0.6667, 0.1667, 0.4404], ["Ga", 0.8333, 0.5, 0.4404], ["Ga", 0.0, 0.8333, 0.4404], ["Ga", 1.0, 0.3333, 0.4404], ["N", 0.0, 0.5, 0.4265], ["N", 0.1667, 0.8333, 0.4265], ["N", 0.0, 0.0, 0.4265], ["N", 0.1667, 0.3333, 0.4265], ["N", 0.3333, 0.6667, 0.4265], ["N", 0.3333, 0.1667, 0.4265], ["N", 0.5, 0.5, 0.4265], ["N", 0.6667, 0.8333, 0.4265], ["N", 0.5, 0.0, 0.4265], ["N", 0.6667, 0.3333, 0.4265], ["N", 0.8333, 0.6667, 0.4265], ["N", 0.8333, 0.1667, 0.4265], ["Ga", 0.0, 0.5, 0.3839], ["Ga", 0.1667, 0.8333, 0.3839], ["Ga", 0.0, 0.0, 0.3839], ["Ga", 0.1667, 0.3333, 0.3839], ["Ga", 0.3333, 0.6667, 0.3839], ["Ga", 0.3333, 0.1667, 0.3839], ["Ga", 0.5, 0.5, 0.3839], ["Ga", 0.6667, 0.8333, 0.3839], ["Ga", 0.5, 0.0, 0.3839], ["Ga", 0.6667, 0.3333, 0.3839], ["Ga", 0.8333, 0.6667, 0.3839], ["Ga", 0.8333, 0.1667, 0.3839], ["N", 0.1667, 0.6667, 0.37], ["N", 0.3333, 1.0, 0.37], ["N", 0.1667, 0.1667, 0.37], ["N", 0.3333, 0.5, 0.37], ["N", 0.5, 0.8333, 0.37], ["N", 0.5, 0.3333, 0.37], ["N", 0.6667, 0.6667, 0.37], ["N", 0.8333, 1.0, 0.37], ["N", 0.6667, 0.1667, 0.37], ["N", 0.8333, 0.5, 0.37], ["N", 0.0, 0.8333, 0.37], ["N", 1.0, 0.3333, 0.37], ["H", 0.3333, 1.0, 0.3479], ["H", 0.1667, 0.1667, 0.3479], ["H", 0.3333, 0.5, 0.3479], ["H", 0.5, 0.8333, 0.3479], ["H", 0.6667, 0.6667, 0.3479], ["H", 0.6667, 0.1667, 0.3479], ["H", 0.8333, 0.5, 0.3479], ["H", 0.0, 0.8333, 0.3479], ["H", 1.0, 0.3333, 0.3479], ["Ga", 0.0031, 0.5041, 0.0025], ["Ga", 0.1681, 0.8351, 0.9981], ["Ga", 0.0102, 0.0045, 0.0004], ["Ga", 0.1707, 0.3337, 0.0019], ["Ga", 0.3285, 0.6647, 0.9991], ["Ga", 0.3444, 0.1722, 0.9962], ["Ga", 0.5001, 0.5023, 0.9978], ["Ga", 0.6672, 0.8324, 0.9999], ["Ga", 0.5003, 0.0007, 0.0012], ["Ga", 0.6741, 0.3436, 0.0015], ["Ga", 0.8372, 0.6704, 0.0026], ["Ga", 0.8423, 0.1731, 0.001], ["N", 0.1695, 0.6715, 0.0145], ["N", 0.3342, 0.0018, 0.013], ["N", 0.1779, 0.1709, 0.0141], ["N", 0.3354, 0.504, 0.0139], ["N", 0.4996, 0.8323, 0.0136], ["N", 0.505, 0.3386, 0.0136], ["N", 0.6668, 0.6678, 0.0139], ["N", 0.8373, 0.0015, 0.0125], ["N", 0.6705, 0.1701, 0.0128], ["N", 0.8381, 0.5044, 0.016], ["N", 0.0054, 0.8366, 0.0145], ["N", 0.0048, 0.3375, 0.0152], ["Ga", 0.1679, 0.6683, 0.0565], ["Ga", 0.3326, 0.0006, 0.0556], ["Ga", 0.1693, 0.1673, 0.0562], ["Ga", 0.3344, 0.5011, 0.0561], ["Ga", 0.4995, 0.8325, 0.0562], ["Ga", 0.4995, 0.3338, 0.0558], ["Ga", 0.6657, 0.666, 0.0562], ["Ga", 0.834, 0.9996, 0.056], ["Ga", 0.667, 0.1672, 0.0562], ["Ga", 0.8337, 0.5004, 0.0576], ["Ga", 0.0016, 0.8339, 0.0565], ["Ga", 0.001, 0.3341, 0.0572], ["N", 0.0, 0.5, 0.0703], ["N", 0.1667, 0.8333, 0.0703], ["N", 0.0, 0.0, 0.0703], ["N", 0.1667, 0.3333, 0.0703], ["N", 0.3333, 0.6667, 0.0703], ["N", 0.3333, 0.1667, 0.0703], ["N", 0.5, 0.5, 0.0703], ["N", 0.6667, 0.8333, 0.0703], ["N", 0.5, 0.0, 0.0703], ["N", 0.6667, 0.3333, 0.0703], ["N", 0.8333, 0.6667, 0.0703], ["N", 0.8333, 0.1667, 0.0703], ["Ga", 0.0, 0.5, 0.1129], ["Ga", 0.1667, 0.8333, 0.1129], ["Ga", 0.0, 0.0, 0.1129], ["Ga", 0.1667, 0.3333, 0.1129], ["Ga", 0.3333, 0.6667, 0.1129], ["Ga", 0.3333, 0.1667, 0.1129], ["Ga", 0.5, 0.5, 0.1129], ["Ga", 0.6667, 0.8333, 0.1129], ["Ga", 0.5, 0.0, 0.1129], ["Ga", 0.6667, 0.3333, 0.1129], ["Ga", 0.8333, 0.6667, 0.1129], ["Ga", 0.8333, 0.1667, 0.1129], ["N", 0.1667, 0.6667, 0.1268], ["N", 0.3333, 1.0, 0.1268], ["N", 0.1667, 0.1667, 0.1268], ["N", 0.3333, 0.5, 0.1268], ["N", 0.5, 0.8333, 0.1268], ["N", 0.5, 0.3333, 0.1268], ["N", 0.6667, 0.6667, 0.1268], ["N", 0.8333, 1.0, 0.1268], ["N", 0.6667, 0.1667, 0.1268], ["N", 0.8333, 0.5, 0.1268], ["N", 0.0, 0.8333, 0.1268], ["N", 1.0, 0.3333, 0.1268], ["Ga", 0.1667, 0.6667, 0.1693], ["Ga", 0.3333, 1.0, 0.1693], ["Ga", 0.1667, 0.1667, 0.1693], ["Ga", 0.3333, 0.5, 0.1693], ["Ga", 0.5, 0.8333, 0.1693], ["Ga", 0.5, 0.3333, 0.1693], ["Ga", 0.6667, 0.6667, 0.1693], ["Ga", 0.8333, 1.0, 0.1693], ["Ga", 0.6667, 0.1667, 0.1693], ["Ga", 0.8333, 0.5, 0.1693], ["Ga", 0.0, 0.8333, 0.1693], ["Ga", 1.0, 0.3333, 0.1693], ["N", 0.0, 0.5, 0.1832], ["N", 0.1667, 0.8333, 0.1832], ["N", 0.0, 0.0, 0.1832], ["N", 0.1667, 0.3333, 0.1832], ["N", 0.3333, 0.6667, 0.1832], ["N", 0.3333, 0.1667, 0.1832], ["N", 0.5, 0.5, 0.1832], ["N", 0.6667, 0.8333, 0.1832], ["N", 0.5, 0.0, 0.1832], ["N", 0.6667, 0.3333, 0.1832], ["N", 0.8333, 0.6667, 0.1832], ["N", 0.8333, 0.1667, 0.1832], ["Ga", 0.0, 0.5, 0.2257], ["Ga", 0.1667, 0.8333, 0.2257], ["Ga", 0.0, 0.0, 0.2257], ["Ga", 0.1667, 0.3333, 0.2257], ["Ga", 0.3333, 0.6667, 0.2257], ["Ga", 0.3333, 0.1667, 0.2257], ["Ga", 0.5, 0.5, 0.2257], ["Ga", 0.6667, 0.8333, 0.2257], ["Ga", 0.5, 0.0, 0.2257], ["Ga", 0.6667, 0.3333, 0.2257], ["Ga", 0.8333, 0.6667, 0.2257], ["Ga", 0.8333, 0.1667, 0.2257], ["N", 0.1667, 0.6667, 0.2396], ["N", 0.3333, 1.0, 0.2396], ["N", 0.1667, 0.1667, 0.2396], ["N", 0.3333, 0.5, 0.2396], ["N", 0.5, 0.8333, 0.2396], ["N", 0.5, 0.3333, 0.2396], ["N", 0.6667, 0.6667, 0.2396], ["N", 0.8333, 1.0, 0.2396], ["N", 0.6667, 0.1667, 0.2396], ["N", 0.8333, 0.5, 0.2396], ["N", 0.0, 0.8333, 0.2396], ["N", 1.0, 0.3333, 0.2396], ["H", 0.3333, 1.0, 0.2618], ["H", 0.1667, 0.1667, 0.2618], ["H", 0.3333, 0.5, 0.2618], ["H", 0.5, 0.8333, 0.2618], ["H", 0.6667, 0.6667, 0.2618], ["H", 0.6667, 0.1667, 0.2618], ["H", 0.8333, 0.5, 0.2618], ["H", 0.0, 0.8333, 0.2618], ["H", 1.0, 0.3333, 0.2618], ["N", 0.2823, 0.9934, 0.6966], ["O", 0.6515, 0.1253, 0.6958], ["O", 0.3254, 0.3054, 0.7966], ["O", 0.4764, 0.4862, 0.9587], ["Ge", 0.0353, 0.0119, 0.9263], ["Ge", 0.0868, 0.3657, 0.8762], ["Ge", 0.6747, 0.8415, 0.8665], ["O", 0.8354, 0.1282, 0.8173], ["Mg", 0.9144, 0.2969, 0.7865], ["Mg", 0.8121, 0.8765, 0.7221], ["Ge", 0.8085, 0.1837, 0.7161], ["O", 0.6706, 0.7065, 0.6949], ["Ge", 0.1921, 0.0431, 0.6675], ["Ge", 0.3845, 0.5701, 0.8664], ["Ge", 0.4515, 0.8202, 0.7299], ["N", 0.104, 0.4227, 0.914], ["O", 0.44, 0.0401, 0.8963], ["Mg", 0.0535, 0.7954, 0.8946], ["N", 0.6496, 0.2313, 0.8484], ["O", 0.2965, 0.5197, 0.7701], ["Ge", 0.7784, 0.1678, 0.8499], ["O", 0.8415, 0.701, 0.6463], ["O", 0.7856, 0.5078, 0.7503], ["Ge", 0.0109, 0.9123, 0.7742], ["Ge", 0.2225, 0.6287, 0.772], ["Mg", 0.4809, 0.5327, 0.8027], ["Mg", 0.0159, 0.1182, 0.8269], ["O", 0.5637, 0.9828, 0.803], ["O", 0.5205, 0.9912, 0.9603], ["O", 0.0576, 0.2385, 0.7888], ["Mg", 0.5154, 0.1838, 0.6781], ["O", 0.8505, 0.9005, 0.7652], ["O", 0.0339, 0.7984, 0.853], ["Ge", 0.0145, 0.2772, 0.9384], ["O", 0.0042, 0.5311, 0.9626], ["O", 0.365, 0.0622, 0.796], ["Mg", 0.6812, 0.1795, 0.9464], ["O", 0.9732, 0.1256, 0.918], ["O", 0.1809, 0.1732, 0.6906], ["O", 0.9238, 0.846, 0.9136], ["Mg", 0.3196, 0.3581, 0.6713], ["Ge", 0.3168, 0.8725, 0.6723], ["O", 0.5645, 0.3801, 0.8148], ["O", 0.9254, 0.3251, 0.8605], ["Mg", 0.2823, 0.2216, 0.8806], ["Ge", 0.6293, 0.9904, 0.6676], ["O", 0.4899, 0.3075, 0.893], ["Ge", 0.7193, 0.4053, 0.832], ["O", 0.8596, 0.062, 0.7054], ["O", 0.6388, 0.8111, 0.959], ["O", 0.4051, 0.1785, 0.9585], ["O", 0.3751, 0.5303, 0.7003], ["O", 0.0675, 0.0191, 0.9632], ["Ge", 0.4925, 0.8246, 0.9467], ["O", 0.2817, 0.3285, 0.7383], ["O", 0.5203, 0.7185, 0.7436], ["O", 0.5878, 0.2476, 0.7703], ["O", 0.3497, 0.1917, 0.6499], ["O", 0.0379, 0.7728, 0.7603], ["Mg", 0.9974, 0.1546, 0.6718], ["Mg", 0.2087, 0.9372, 0.8313], ["Ge", 0.4348, 0.8127, 0.8213], ["O", 0.035, 0.0186, 0.6492], ["Mg", 0.7366, 0.723, 0.9314], ["O", 0.1894, 0.8877, 0.6465], ["O", 0.3461, 0.6564, 0.6497], ["O", 0.6355, 0.8352, 0.6494], ["O", 0.5145, 0.8536, 0.9102], ["O", 0.9911, 0.6223, 0.9173], ["O", 0.5359, 0.4953, 0.7585], ["O", 0.845, 0.434, 0.8054], ["O", 0.8074, 0.2048, 0.7525], ["O", 0.9881, 0.4996, 0.6484], ["Ge", 0.4026, 0.2213, 0.8148], ["O", 0.2381, 0.7861, 0.904], ["N", 0.4736, 0.7655, 0.8594], ["Ge", 0.5117, 0.0682, 0.7776], ["O", 0.5275, 0.7369, 0.8037], ["O", 0.4956, 0.9843, 0.7448], ["N", 0.3201, 0.6688, 0.9557], ["O", 0.1496, 0.3473, 0.6521], ["O", 0.6835, 0.323, 0.6516], ["Ge", 0.8421, 0.4169, 0.6713], ["Mg", 0.3152, 0.485, 0.9377], ["Mg", 0.7225, 0.906, 0.7983], ["O", 0.9168, 0.3428, 0.6953], ["Mg", 0.1639, 0.5339, 0.6693], ["O", 0.7622, 0.5576, 0.8532], ["O", 0.149, 0.0712, 0.7552], ["O", 0.8378, 0.6696, 0.9631], ["Mg", 0.2933, 0.1584, 0.722], ["N", 0.7979, 0.8583, 0.8379], ["O", 0.8113, 0.5282, 0.693], ["Ge", 0.5743, 0.2102, 0.8858], ["O", 0.8648, 0.689, 0.8011], ["O", 0.7069, 0.5281, 0.919], ["O", 0.2115, 0.518, 0.8567], ["Mg", 0.3155, 0.0116, 0.9335], ["O", 0.0699, 0.9798, 0.809], ["O", 0.0385, 0.5271, 0.7715], ["Ge", 0.1908, 0.2416, 0.7699], ["O", 0.3884, 0.4856, 0.8985], ["Ge", 0.4004, 0.867, 0.8833], ["Ge", 0.9115, 0.5874, 0.778], ["Mg", 0.1127, 0.7945, 0.7168], ["O", 0.9426, 0.8131, 0.7051], ["O", 0.1914, 0.0515, 0.9076], ["O", 0.2703, 0.7376, 0.8022], ["Mg", 0.5982, 0.5202, 0.8825], ["O", 0.1853, 0.7097, 0.6868], ["O", 0.3555, 0.8951, 0.8464], ["O", 0.1194, 0.2325, 0.8629], ["O", 0.8601, 0.2064, 0.9608], ["O", 0.8016, 0.1142, 0.6503], ["Ge", 0.505, 0.6785, 0.6724], ["O", 0.4771, 0.5145, 0.8453], ["O", 0.4927, 0.5236, 0.6521], ["Mg", 0.5341, 0.3646, 0.9389], ["O", 0.7088, 0.0181, 0.8719], ["N", 0.4943, 0.8358, 0.692], ["O", 0.7093, 0.3691, 0.9609], ["Ge", 0.4087, 0.5254, 0.7389], ["O", 0.6598, 0.7217, 0.8923], ["O", 0.7099, 0.2522, 0.909], ["O", 0.2693, 0.7293, 0.74], ["O", 0.3138, 0.1395, 0.8458], ["O", 0.1875, 0.831, 0.9575], ["O", 0.1606, 0.3306, 0.962], ["Ge", 0.8127, 0.6842, 0.6827], ["Ge", 0.1534, 0.6688, 0.9386], ["Ge", 0.6064, 0.3845, 0.7465], ["O", 0.5099, 0.2953, 0.7156], ["Ge", 0.8428, 0.5365, 0.9419], ["Ge", 0.8681, 0.7403, 0.8382], ["N", 0.4807, 0.999, 0.6506]]}, "structure_after_r2scan": {"lattice_angstrom": [[9.567, 5.524, 0.0], [-9.567, 5.524, 0.0], [0.0, 0.0, 46.022]], "sites_fractional": [["Ga", 0.9963, 0.4986, 0.6084], ["Ga", 0.1645, 0.8368, 0.6068], ["Ga", 0.0014, 0.9988, 0.6091], ["Ga", 0.1618, 0.3345, 0.6113], ["Ga", 0.3386, 0.6662, 0.6099], ["Ga", 0.3356, 0.1709, 0.6088], ["Ga", 0.4995, 0.5041, 0.6113], ["Ga", 0.665, 0.8336, 0.609], ["Ga", 0.4911, 0.997, 0.6096], ["Ga", 0.6684, 0.3323, 0.6104], ["Ga", 0.8313, 0.6682, 0.608], ["Ga", 0.824, 0.1571, 0.6107], ["N", 0.1679, 0.667, 0.5969], ["N", 0.3324, 0.0043, 0.5941], ["N", 0.1674, 0.1704, 0.596], ["N", 0.3306, 0.4967, 0.5957], ["N", 0.4986, 0.8345, 0.595], ["N", 0.5046, 0.3387, 0.5971], ["N", 0.6633, 0.6669, 0.5956], ["N", 0.8338, 0.9974, 0.5957], ["N", 0.662, 0.1637, 0.5962], ["N", 0.8308, 0.4995, 0.5956], ["N", 0.9977, 0.8331, 0.5942], ["N", 0.9922, 0.3277, 0.5965], ["Ga", 0.1676, 0.6667, 0.5535], ["Ga", 0.3342, 0.0013, 0.5525], ["Ga", 0.167, 0.1678, 0.5536], ["Ga", 0.3329, 0.4991, 0.5536], ["Ga", 0.4997, 0.8336, 0.5531], ["Ga", 0.5011, 0.3347, 0.5539], ["Ga", 0.6655, 0.6665, 0.5533], ["Ga", 0.8335, 0.9997, 0.5534], ["Ga", 0.6661, 0.1662, 0.5537], ["Ga", 0.8326, 0.4996, 0.5531], ["Ga", 0.9995, 0.8338, 0.5525], ["Ga", 0.9991, 0.3316, 0.5538], ["N", 0.0, 0.5, 0.5393], ["N", 0.1667, 0.8333, 0.5393], ["N", 0.0, 0.0, 0.5393], ["N", 0.1667, 0.3333, 0.5393], ["N", 0.3333, 0.6667, 0.5393], ["N", 0.3333, 0.1667, 0.5393], ["N", 0.5, 0.5, 0.5393], ["N", 0.6667, 0.8333, 0.5393], ["N", 0.5, 0.0, 0.5393], ["N", 0.6667, 0.3333, 0.5393], ["N", 0.8333, 0.6667, 0.5393], ["N", 0.8333, 0.1667, 0.5393], ["Ga", 0.0, 0.5, 0.4968], ["Ga", 0.1667, 0.8333, 0.4968], ["Ga", 0.0, 0.0, 0.4968], ["Ga", 0.1667, 0.3333, 0.4968], ["Ga", 0.3333, 0.6667, 0.4968], ["Ga", 0.3333, 0.1667, 0.4968], ["Ga", 0.5, 0.5, 0.4968], ["Ga", 0.6667, 0.8333, 0.4968], ["Ga", 0.5, 0.0, 0.4968], ["Ga", 0.6667, 0.3333, 0.4968], ["Ga", 0.8333, 0.6667, 0.4968], ["Ga", 0.8333, 0.1667, 0.4968], ["N", 0.1667, 0.6667, 0.4829], ["N", 0.3333, 1.0, 0.4829], ["N", 0.1667, 0.1667, 0.4829], ["N", 0.3333, 0.5, 0.4829], ["N", 0.5, 0.8333, 0.4829], ["N", 0.5, 0.3333, 0.4829], ["N", 0.6667, 0.6667, 0.4829], ["N", 0.8333, 1.0, 0.4829], ["N", 0.6667, 0.1667, 0.4829], ["N", 0.8333, 0.5, 0.4829], ["N", 0.0, 0.8333, 0.4829], ["N", 1.0, 0.3333, 0.4829], ["Ga", 0.1667, 0.6667, 0.4404], ["Ga", 0.3333, 1.0, 0.4404], ["Ga", 0.1667, 0.1667, 0.4404], ["Ga", 0.3333, 0.5, 0.4404], ["Ga", 0.5, 0.8333, 0.4404], ["Ga", 0.5, 0.3333, 0.4404], ["Ga", 0.6667, 0.6667, 0.4404], ["Ga", 0.8333, 1.0, 0.4404], ["Ga", 0.6667, 0.1667, 0.4404], ["Ga", 0.8333, 0.5, 0.4404], ["Ga", 0.0, 0.8333, 0.4404], ["Ga", 1.0, 0.3333, 0.4404], ["N", 0.0, 0.5, 0.4265], ["N", 0.1667, 0.8333, 0.4265], ["N", 0.0, 0.0, 0.4265], ["N", 0.1667, 0.3333, 0.4265], ["N", 0.3333, 0.6667, 0.4265], ["N", 0.3333, 0.1667, 0.4265], ["N", 0.5, 0.5, 0.4265], ["N", 0.6667, 0.8333, 0.4265], ["N", 0.5, 0.0, 0.4265], ["N", 0.6667, 0.3333, 0.4265], ["N", 0.8333, 0.6667, 0.4265], ["N", 0.8333, 0.1667, 0.4265], ["Ga", 0.0, 0.5, 0.3839], ["Ga", 0.1667, 0.8333, 0.3839], ["Ga", 0.0, 0.0, 0.3839], ["Ga", 0.1667, 0.3333, 0.3839], ["Ga", 0.3333, 0.6667, 0.3839], ["Ga", 0.3333, 0.1667, 0.3839], ["Ga", 0.5, 0.5, 0.3839], ["Ga", 0.6667, 0.8333, 0.3839], ["Ga", 0.5, 0.0, 0.3839], ["Ga", 0.6667, 0.3333, 0.3839], ["Ga", 0.8333, 0.6667, 0.3839], ["Ga", 0.8333, 0.1667, 0.3839], ["N", 0.1667, 0.6667, 0.37], ["N", 0.3333, 1.0, 0.37], ["N", 0.1667, 0.1667, 0.37], ["N", 0.3333, 0.5, 0.37], ["N", 0.5, 0.8333, 0.37], ["N", 0.5, 0.3333, 0.37], ["N", 0.6667, 0.6667, 0.37], ["N", 0.8333, 1.0, 0.37], ["N", 0.6667, 0.1667, 0.37], ["N", 0.8333, 0.5, 0.37], ["N", 0.0, 0.8333, 0.37], ["N", 1.0, 0.3333, 0.37], ["H", 0.3333, 1.0, 0.3479], ["H", 0.1667, 0.1667, 0.3479], ["H", 0.3333, 0.5, 0.3479], ["H", 0.5, 0.8333, 0.3479], ["H", 0.6667, 0.6667, 0.3479], ["H", 0.6667, 0.1667, 0.3479], ["H", 0.8333, 0.5, 0.3479], ["H", 0.0, 0.8333, 0.3479], ["H", 1.0, 0.3333, 0.3479], ["Ga", 0.0014, 0.5017, 0.0026], ["Ga", 0.1657, 0.8321, 0.9982], ["Ga", 0.008, 0.0014, 0.0004], ["Ga", 0.1679, 0.3304, 0.002], ["Ga", 0.3256, 0.6614, 0.9992], ["Ga", 0.3418, 0.169, 0.9965], ["Ga", 0.4972, 0.4991, 0.9979], ["Ga", 0.6649, 0.8294, 0.9997], ["Ga", 0.4982, 0.9973, 0.0012], ["Ga", 0.672, 0.3408, 0.0015], ["Ga", 0.8347, 0.6674, 0.0024], ["Ga", 0.8402, 0.1708, 0.001], ["N", 0.1677, 0.6694, 0.0146], ["N", 0.3324, 0.9987, 0.013], ["N", 0.1753, 0.1678, 0.0141], ["N", 0.3329, 0.5009, 0.0139], ["N", 0.4978, 0.8294, 0.0136], ["N", 0.5029, 0.3358, 0.0136], ["N", 0.6647, 0.6652, 0.0139], ["N", 0.8353, 0.999, 0.0123], ["N", 0.6684, 0.1674, 0.0129], ["N", 0.8362, 0.5019, 0.0159], ["N", 0.003, 0.8333, 0.0144], ["N", 0.0027, 0.335, 0.0153], ["Ga", 0.1676, 0.6681, 0.0565], ["Ga", 0.3322, 0.0002, 0.0556], ["Ga", 0.169, 0.1669, 0.0562], ["Ga", 0.3339, 0.5007, 0.0561], ["Ga", 0.4992, 0.8321, 0.0562], ["Ga", 0.4993, 0.3335, 0.0558], ["Ga", 0.6654, 0.6657, 0.0562], ["Ga", 0.8337, 0.9993, 0.0559], ["Ga", 0.6667, 0.167, 0.0562], ["Ga", 0.8336, 0.5003, 0.0574], ["Ga", 0.0012, 0.8334, 0.0565], ["Ga", 0.0008, 0.3339, 0.0572], ["N", 0.0, 0.5, 0.0703], ["N", 0.1667, 0.8333, 0.0703], ["N", 0.0, 0.0, 0.0703], ["N", 0.1667, 0.3333, 0.0703], ["N", 0.3333, 0.6667, 0.0703], ["N", 0.3333, 0.1667, 0.0703], ["N", 0.5, 0.5, 0.0703], ["N", 0.6667, 0.8333, 0.0703], ["N", 0.5, 0.0, 0.0703], ["N", 0.6667, 0.3333, 0.0703], ["N", 0.8333, 0.6667, 0.0703], ["N", 0.8333, 0.1667, 0.0703], ["Ga", 0.0, 0.5, 0.1129], ["Ga", 0.1667, 0.8333, 0.1129], ["Ga", 0.0, 0.0, 0.1129], ["Ga", 0.1667, 0.3333, 0.1129], ["Ga", 0.3333, 0.6667, 0.1129], ["Ga", 0.3333, 0.1667, 0.1129], ["Ga", 0.5, 0.5, 0.1129], ["Ga", 0.6667, 0.8333, 0.1129], ["Ga", 0.5, 0.0, 0.1129], ["Ga", 0.6667, 0.3333, 0.1129], ["Ga", 0.8333, 0.6667, 0.1129], ["Ga", 0.8333, 0.1667, 0.1129], ["N", 0.1667, 0.6667, 0.1268], ["N", 0.3333, 1.0, 0.1268], ["N", 0.1667, 0.1667, 0.1268], ["N", 0.3333, 0.5, 0.1268], ["N", 0.5, 0.8333, 0.1268], ["N", 0.5, 0.3333, 0.1268], ["N", 0.6667, 0.6667, 0.1268], ["N", 0.8333, 1.0, 0.1268], ["N", 0.6667, 0.1667, 0.1268], ["N", 0.8333, 0.5, 0.1268], ["N", 0.0, 0.8333, 0.1268], ["N", 1.0, 0.3333, 0.1268], ["Ga", 0.1667, 0.6667, 0.1693], ["Ga", 0.3333, 1.0, 0.1693], ["Ga", 0.1667, 0.1667, 0.1693], ["Ga", 0.3333, 0.5, 0.1693], ["Ga", 0.5, 0.8333, 0.1693], ["Ga", 0.5, 0.3333, 0.1693], ["Ga", 0.6667, 0.6667, 0.1693], ["Ga", 0.8333, 1.0, 0.1693], ["Ga", 0.6667, 0.1667, 0.1693], ["Ga", 0.8333, 0.5, 0.1693], ["Ga", 0.0, 0.8333, 0.1693], ["Ga", 1.0, 0.3333, 0.1693], ["N", 0.0, 0.5, 0.1832], ["N", 0.1667, 0.8333, 0.1832], ["N", 0.0, 0.0, 0.1832], ["N", 0.1667, 0.3333, 0.1832], ["N", 0.3333, 0.6667, 0.1832], ["N", 0.3333, 0.1667, 0.1832], ["N", 0.5, 0.5, 0.1832], ["N", 0.6667, 0.8333, 0.1832], ["N", 0.5, 0.0, 0.1832], ["N", 0.6667, 0.3333, 0.1832], ["N", 0.8333, 0.6667, 0.1832], ["N", 0.8333, 0.1667, 0.1832], ["Ga", 0.0, 0.5, 0.2257], ["Ga", 0.1667, 0.8333, 0.2257], ["Ga", 0.0, 0.0, 0.2257], ["Ga", 0.1667, 0.3333, 0.2257], ["Ga", 0.3333, 0.6667, 0.2257], ["Ga", 0.3333, 0.1667, 0.2257], ["Ga", 0.5, 0.5, 0.2257], ["Ga", 0.6667, 0.8333, 0.2257], ["Ga", 0.5, 0.0, 0.2257], ["Ga", 0.6667, 0.3333, 0.2257], ["Ga", 0.8333, 0.6667, 0.2257], ["Ga", 0.8333, 0.1667, 0.2257], ["N", 0.1667, 0.6667, 0.2396], ["N", 0.3333, 1.0, 0.2396], ["N", 0.1667, 0.1667, 0.2396], ["N", 0.3333, 0.5, 0.2396], ["N", 0.5, 0.8333, 0.2396], ["N", 0.5, 0.3333, 0.2396], ["N", 0.6667, 0.6667, 0.2396], ["N", 0.8333, 1.0, 0.2396], ["N", 0.6667, 0.1667, 0.2396], ["N", 0.8333, 0.5, 0.2396], ["N", 0.0, 0.8333, 0.2396], ["N", 1.0, 0.3333, 0.2396], ["H", 0.3333, 1.0, 0.2618], ["H", 0.1667, 0.1667, 0.2618], ["H", 0.3333, 0.5, 0.2618], ["H", 0.5, 0.8333, 0.2618], ["H", 0.6667, 0.6667, 0.2618], ["H", 0.6667, 0.1667, 0.2618], ["H", 0.8333, 0.5, 0.2618], ["H", 0.0, 0.8333, 0.2618], ["H", 1.0, 0.3333, 0.2618], ["N", 0.2726, 0.9886, 0.6959], ["O", 0.6455, 0.1171, 0.6958], ["O", 0.3103, 0.2875, 0.796], ["O", 0.47, 0.4801, 0.9588], ["Ge", 0.0246, 0.0008, 0.9265], ["Ge", 0.0776, 0.3562, 0.8762], ["Ge", 0.6655, 0.8321, 0.8658], ["O", 0.8259, 0.123, 0.8179], ["Mg", 0.9011, 0.2829, 0.787], ["Mg", 0.8061, 0.8672, 0.721], ["Ge", 0.8007, 0.1738, 0.7166], ["O", 0.6698, 0.6923, 0.6947], ["Ge", 0.1833, 0.0418, 0.6674], ["Ge", 0.3749, 0.5604, 0.8664], ["Ge", 0.4452, 0.8071, 0.7293], ["N", 0.0985, 0.413, 0.9139], ["O", 0.4258, 0.0265, 0.8959], ["Mg", 0.0415, 0.782, 0.8944], ["N", 0.6377, 0.219, 0.8485], ["O", 0.2786, 0.5036, 0.7691], ["Ge", 0.7693, 0.1594, 0.8506], ["O", 0.8438, 0.6852, 0.6466], ["O", 0.773, 0.4963, 0.7503], ["Ge", 0.999, 0.8982, 0.7736], ["Ge", 0.2109, 0.6174, 0.7711], ["Mg", 0.465, 0.5123, 0.803], ["Mg", 0.0005, 0.1029, 0.8266], ["O", 0.5522, 0.9645, 0.8019], ["O", 0.5176, 0.9854, 0.9604], ["O", 0.0421, 0.2215, 0.7881], ["Mg", 0.5134, 0.1794, 0.6783], ["O", 0.8381, 0.885, 0.7643], ["O", 0.0194, 0.7839, 0.8528], ["Ge", 0.0091, 0.2698, 0.9385], ["O", 0.0015, 0.5259, 0.9629], ["O", 0.3538, 0.0457, 0.7952], ["Mg", 0.6753, 0.173, 0.9463], ["O", 0.9633, 0.1155, 0.9187], ["O", 0.1752, 0.1712, 0.6904], ["O", 0.9136, 0.8355, 0.9136], ["Mg", 0.3193, 0.3542, 0.6712], ["Ge", 0.3042, 0.8734, 0.6707], ["O", 0.5497, 0.3643, 0.8143], ["O", 0.9145, 0.3169, 0.8618], ["Mg", 0.2677, 0.2041, 0.8798], ["Ge", 0.6249, 0.9804, 0.6682], ["O", 0.4753, 0.295, 0.8926], ["Ge", 0.7055, 0.3913, 0.8315], ["O", 0.8551, 0.0551, 0.7057], ["O", 0.6327, 0.8039, 0.9589], ["O", 0.3987, 0.1725, 0.9585], ["O", 0.3702, 0.5212, 0.7001], ["O", 0.0616, 0.0097, 0.9631], ["Ge", 0.4862, 0.8179, 0.9467], ["O", 0.2695, 0.3155, 0.7381], ["O", 0.5063, 0.7022, 0.7446], ["O", 0.5726, 0.2324, 0.7694], ["O", 0.3442, 0.1869, 0.6497], ["O", 0.0266, 0.7592, 0.76], ["Mg", 0.9922, 0.155, 0.6722], ["Mg", 0.1944, 0.9205, 0.8309], ["Ge", 0.4212, 0.7978, 0.8211], ["O", 0.0272, 0.017, 0.6489], ["Mg", 0.7249, 0.7125, 0.931], ["O", 0.1822, 0.8872, 0.6454], ["O", 0.3509, 0.6537, 0.6498], ["O", 0.638, 0.8299, 0.649], ["O", 0.5041, 0.843, 0.9101], ["O", 0.9813, 0.6123, 0.9176], ["O", 0.5223, 0.48, 0.7586], ["O", 0.8315, 0.4206, 0.8049], ["O", 0.7937, 0.1943, 0.7527], ["O", 0.9897, 0.4912, 0.6487], ["Ge", 0.3888, 0.2037, 0.814], ["O", 0.2261, 0.7696, 0.9036], ["N", 0.4648, 0.7554, 0.8593], ["Ge", 0.5017, 0.0536, 0.777], ["O", 0.5087, 0.7152, 0.804], ["O", 0.4861, 0.9706, 0.7441], ["N", 0.3142, 0.6637, 0.9561], ["O", 0.1503, 0.3451, 0.6517], ["O", 0.6836, 0.3191, 0.6517], ["Ge", 0.8431, 0.4091, 0.6715], ["Mg", 0.3083, 0.4793, 0.9379], ["Mg", 0.7029, 0.8781, 0.7968], ["O", 0.913, 0.3305, 0.6954], ["Mg", 0.1703, 0.5321, 0.6692], ["O", 0.7475, 0.5441, 0.8525], ["O", 0.1352, 0.0567, 0.7542], ["O", 0.8281, 0.6605, 0.963], ["Mg", 0.2845, 0.1498, 0.7219], ["N", 0.7853, 0.8457, 0.8367], ["O", 0.8184, 0.5219, 0.694], ["Ge", 0.5596, 0.1973, 0.8855], ["O", 0.8535, 0.6762, 0.8007], ["O", 0.6959, 0.518, 0.9188], ["O", 0.2019, 0.5081, 0.8565], ["Mg", 0.3058, 0.0058, 0.9338], ["O", 0.0583, 0.9658, 0.8083], ["O", 0.0268, 0.5157, 0.7709], ["Ge", 0.1761, 0.226, 0.7694], ["O", 0.3854, 0.4856, 0.8992], ["Ge", 0.3889, 0.8538, 0.8831], ["Ge", 0.8999, 0.5743, 0.7778], ["Mg", 0.1092, 0.7862, 0.7171], ["O", 0.9422, 0.8078, 0.7046], ["O", 0.1802, 0.0403, 0.9076], ["O", 0.2586, 0.7258, 0.8013], ["Mg", 0.5853, 0.5084, 0.8824], ["O", 0.1875, 0.7087, 0.6856], ["O", 0.341, 0.879, 0.8461], ["O", 0.1078, 0.2215, 0.8625], ["O", 0.8549, 0.203, 0.9607], ["O", 0.7953, 0.109, 0.6502], ["Ge", 0.5092, 0.6729, 0.6726], ["O", 0.462, 0.4978, 0.8454], ["O", 0.4928, 0.5177, 0.6518], ["Mg", 0.5248, 0.3565, 0.9388], ["O", 0.7013, 0.0081, 0.8722], ["N", 0.5131, 0.828, 0.6933], ["O", 0.7035, 0.3625, 0.9608], ["Ge", 0.3957, 0.5111, 0.739], ["O", 0.6549, 0.7128, 0.8912], ["O", 0.6949, 0.2413, 0.9088], ["O", 0.2602, 0.7181, 0.7388], ["O", 0.2998, 0.1227, 0.8451], ["O", 0.1824, 0.8247, 0.9575], ["O", 0.1549, 0.3234, 0.9622], ["Ge", 0.8137, 0.6739, 0.683], ["Ge", 0.1462, 0.661, 0.9389], ["Ge", 0.595, 0.3726, 0.7465], ["O", 0.5015, 0.2878, 0.7149], ["Ge", 0.8329, 0.5279, 0.9416], ["Ge", 0.8539, 0.7261, 0.8378], ["N", 0.475, 0.9891, 0.6511]]}, "definitions": "The barrier for holes is the channel's valence edge less the insulator's, and that for electrons is the insulator's conduction edge less the channel's. By our own rule, the glass's valence edge passes over one filled level for every 20 anions, which in oxides usually puts it 0.2 to 0.7 eV under the highest, and with nitrogen can put it further. Its conduction edge passes over up to as many empty levels that are spread over fewer than ten atoms.", "run_times": ["r²SCAN and HSE06 on the channel's crystal (4 atoms): 11 s on 16 vCPUs (Intel Xeon).", "melt, quench and vibrations of the glass with PET-MAD, 6 runs (121 atoms): 3,193 to 3,471 s each on 4 vCPUs (AMD EPYC).", "r²SCAN relaxation of the glass in the DFT code, 6 runs (121 atoms): 292 to 993 s each on 16 vCPUs (AMD EPYC, Intel Xeon).", "levels of the glass in the DFT code, once with HSE06 and twice with dielectric-dependent PBE0, 6 runs (121 atoms): 410 to 2,894 s each on 16 vCPUs (AMD EPYC, Intel Xeon).", "melt and quench of the insulator on the channel with PET-MAD, 10 runs (303 atoms): 1,592 to 7,774 s each on 16 vCPUs (AMD EPYC).", "r²SCAN relaxation of the stack in the DFT code, 10 runs (393 atoms): 361 to 806 s each on 16 vCPUs (AMD EPYC, Intel Xeon)."]}